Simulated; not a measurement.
{"formula": "La3YO6", "space_group": "Ia-3", "property": "surface energy and band edges", "of": {"face": "(1 1 0)", "terminations": ["LaO3, with 2 La at 0.18 Å beneath it as cut", "LaO2, with Y2O2 at 0.27 Å beneath it as cut"]}, "method": {"name": "r²SCAN on a slab, with HSE06 for the band edges that are marked so", "program": "dft", "known_error": "In our tests on ten faces, ionisation energies were on average 0.4 eV off in HSE06 and 0.8 in r²SCAN, and up to 1.1 and 1.7 too low (MgO), and seven faces' affinities 0.3 and 0.4 eV off on average, and up to 0.9 and 1.2; the surface energy is untested."}, "notes": ["The band edges are the crystal's own, and leave out the face's states in the gap, which either side may hold.", "The cut breaks 10.2 La–O (2.41 to 2.46 Å) and 3.4 Y–O (2.33 Å) bonds per nm², for the two new faces together.", "The slab's two sides differ, so its energy and stress are their means, and any pair of numbers is in the order of the terminations.", "The slab is bare and stoichiometric. A learned potential (PET-OMat) chose its cut and starting positions, from which r²SCAN relaxed it, with its middle held. A reconstruction may have been missed.", "The remaining notes are on the crystal's structure and ground state.", "The gap in r²SCAN is typically 20 to 30% too narrow, by our tests."], "caution": "Some of these results are doubtful; see the notes after them.", "values": {"mean_surface_energy_J_per_m2": 0.96, "ionisation_energy_eV": [4.07, 4.77], "electron_affinity_eV": [0.59, 1.29], "ionisation_energy_hse06_eV": [4.7, 5.43], "electron_affinity_hse06_eV": [0.18, 0.9], "empty_surface_states_below_conduction_bottom_eV": 0.27, "mean_tensile_surface_stress_averaged_over_directions_N_per_m": 0.2, "outer_atoms_move_out_from_slab_middle_A": [{"La": -0.14, "O": {"least": -0.28, "greatest": -0.05}}, {"O": -0.13, "La": -0.13}]}, "structure": {"cell": {"a": 11.192}, "sites": [["La", "24d", 0.2815, 0, 0.25], ["Y", "8a", 0, 0, 0], ["O", "48e", 0.0954, 0.1343, 0.6266]], "relaxed_in": "r²SCAN", "starting_structure": "an ordered model of a disordered alloy, made by putting other elements into a structure from the Materials Project or the Crystallography Open Database and relaxing it with the learned potential PET-OMat", "slab": {"atoms": 120, "thickness_A": 23.7, "surface_cell": {"a": 9.69, "b": 9.69, "gamma": 109.5}}}, "ground_state": {"method": "r²SCAN", "program": "dft", "energy_above_hull_meV_per_atom": 23, "magnetic_order": "none"}, "notes_on_the_results": {"notes": ["The lowest of the face's empty states lies only 0.85 eV under the lower of the two vacuum levels. If it's on that side, it may reach well outside the face.", "The remaining notes are on the crystal's structure and ground state.", "Another structure of this formula, one built by analogy in space group R-3, lies 20 meV per atom below the crystal."]}, "run_times": {"this_property": ["The learned potential PET-OMat, first guess at the structure, which DFT may not use (40 atoms): 22 s on 4 vCPUs (AMD EPYC).", "The learned potential PET-OMat, screening and relaxations of candidate slabs, 5 runs: from 10 s (at most 128 atoms) to 4.6 min (at most 200 atoms, 3 faces) on 16 vCPUs (AMD EPYC), summing to 14 min.", "r²SCAN relaxation in a fixed cell, 4 runs (4 k-points, cell with vacuum): from 45 s (80 atoms, 6 steps) to 4.8 min (240 atoms, 6 steps) on 16 vCPUs (AMD EPYC), summing to 8.9 min.", "r²SCAN single point, 11 runs: from 26 s (40 atoms, 27 k-points) to 6.7 min (240 atoms, 3 k-points, cell with vacuum) on 16 vCPUs (AMD EPYC), summing to 31 min.", "r²SCAN single point, 2 runs (40 atoms): 19 s (32 k-points) and 45 s (36 k-points) on 4 vCPUs (AMD EPYC).", "r²SCAN single point, 2 runs (240 atoms, 18 k-points, cell with vacuum): 28 to 31 min each on 32 vCPUs (Intel Xeon).", "r²SCAN single point with band energies, 2 runs (cell with vacuum): 5.3 min (240 atoms, 4 k-points, bands at 6 k-points) and 6.2 min (120 atoms, 9 k-points, bands at 14 k-points) on 16 vCPUs (AMD EPYC).", "r²SCAN single point with band energies, 2 runs (40 atoms, bands at 1 k-point): 13 s (2×2×2 k-mesh) and 15 s (3×3×3 k-mesh) on 4 vCPUs (AMD EPYC).", "HSE06 single point (40 atoms, 2×2×2 k-mesh): 13 s on 16 vCPUs (AMD EPYC).", "HSE06 single point, 2 runs (cell with vacuum): 34 min (160 atoms, 1 k-point) and 50 min (80 atoms, 4 k-points) on 32 vCPUs.", "Together these used 94 vCPU-hours.", "These runs were for 4 cuts of its faces together."]}}